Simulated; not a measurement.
{"formula": "KMgF3", "space_group": "Pm-3m", "property": "orbital make-up of the electronic states", "method": {"name": "r²SCAN, with Löwdin's projections of the states", "program": "our DFT code", "known_error": "In our tests on 61 crystals, our DFT code and VASP agreed within 0.05 eV on a centre and 1 point on a share nine times in ten, but another choice of orbitals often changes a share by 10 to 60% of itself, and typically moves a centre by 0.1 eV, or by 0.3 for an early metal's d and 0.7 for a metal's p."}, "notes": ["Our DFT code projects the states on free atoms' orbitals, made orthogonal by Löwdin's method, and our own script averages over energy, so counts and shares are approximate.", "A shell's centre is the mean energy of the middle 80% of its filled states, over all its element's atoms, and its marks are the means around their 10% and 90% points. Its count includes its share of the bonds, so a formally empty shell has one too.", "What a shell has below the lowest energy that is counted, as in the 2s bands of N, O and F, is left out, so its count can be short.", "Energies are from the valence-band top, and states are counted down to −12 eV, or −17 for K 3p. A shell may have gaps between its marks, so its centre is a mean and needn't be a level. Weight in a distant band can pull a mark far out, and the centre too.", "The shares of the highest filled and the lowest empty state are means over any states that are degenerate with them. Those within 0.3 eV can differ, since a flatter band nearby can outweigh that state.", "The remaining notes are on the crystal's structure and ground state.", "The gap of a halide in r²SCAN is typically 25 to 35% too narrow, by our tests."], "caution": "Some of these results are doubtful; see the notes after them.", "structure": {"cell": {"a": 3.981}, "sites": [["K", "1a", 0, 0, 0], ["Mg", "1b", 0.5, 0.5, 0.5], ["F", "3c", 0, 0.5, 0.5]], "relaxed_in": "r²SCAN", "starting_structure": "a measured one from the Crystallography Open Database"}, "values": {"filled_shells": {"K 3p": {"electrons_per_atom": 6.0, "centre_eV": -9.25, "lower_mark_eV": -9.3, "upper_mark_eV": -9.2}, "F 2p": {"electrons_per_atom": 5.8, "centre_eV": -1.2, "lower_mark_eV": -2.5, "upper_mark_eV": -0.3}}, "shares_within_0.3_eV_of_the_valence_band_top_percent": {"F 2p": 99, "the rest": 1}, "shares_within_0.3_eV_of_the_conduction_band_bottom_percent": {"F 2p": 1, "the rest": 99}, "shares_of_the_highest_filled_state_percent": {"F 2p": 100}, "shares_of_the_lowest_empty_state_percent": {"the rest": 100}}, "ground_state": {"method": "r²SCAN", "program": "our DFT code", "energy_above_hull_meV_per_atom": 0, "magnetic_order": "none"}, "notes_on_the_results": {"notes": ["The highest energy at which K 3p holds most of the states is −9.13 eV, and the next band begins 5.30 eV above that.", "The rest of the states lies in shells that aren't named, such as most elements' outer s, or in no orbital, as between the atoms. At the conduction-band bottom it is so large that the named shells are a poor description. Most metals' empty p shells aren't projected on, so their neighbours' counts and shares take in part of that weight."]}, "run_times": {"this_property": ["Our DFT code, r²SCAN single point with density of states (5 atoms, 7×7×7 k-mesh, 14×14×14 k-mesh for the density of states): 4 s on 4 vCPUs (AMD EPYC)."]}}